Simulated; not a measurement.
{"formula": "MgPtAu2O4", "space_group": "P2/m", "property": "orbital make-up of the electronic states", "method": {"name": "r²SCAN, with Löwdin's projections of the states", "program": "our DFT code", "known_error": "In our tests on 61 crystals, our DFT code and VASP agreed within 0.05 eV on a centre and 1 point on a share nine times in ten, but another choice of orbitals often changes a share by 10 to 60% of itself, and typically moves a centre by 0.1 eV, or by 0.3 for an early metal's d and 0.7 for a metal's p."}, "notes": ["Our DFT code projects the states on free atoms' orbitals, made orthogonal by Löwdin's method, and our own script averages over energy, so counts and shares are approximate.", "A shell's centre is the mean energy of the middle 80% of its filled states, over all its element's atoms, and its marks are the means around their 10% and 90% points. Its count includes its share of the bonds, so a formally empty shell has one too.", "What a shell has below the lowest energy that is counted, as in the 2s bands of N, O and F, is left out, so its count can be short.", "Energies are from the valence-band top, and states are counted down to −12 eV. A shell may have gaps between its marks, so its centre is a mean and needn't be a level. Weight in a distant band can pull a mark far out, and the centre too.", "The shares of the highest filled and the lowest empty state are means over any states that are degenerate with them. Those within 0.3 eV can differ, since a flatter band nearby can outweigh that state.", "The rest of the states lies in shells that aren't named, such as most elements' outer s, or in no orbital, as between the atoms. Most metals' empty p shells aren't projected on, so their neighbours' counts and shares take in part of that weight.", "These states are calculated without spin–orbit coupling, which would split Au 5d and Pt 5d."], "caution": "The crystal's structure or ground state is in some doubt; see the notes after the results.", "values": {"filled_shells": {"Pt 5d": {"electrons_per_atom": 7.7, "centre_eV": -5.08, "lower_mark_eV": -8.6, "upper_mark_eV": -2.2}, "Au 5d": {"electrons_per_atom": 9.5, "centre_eV": -3.67, "lower_mark_eV": -6.0, "upper_mark_eV": -1.8}, "O 2p": {"electrons_per_atom": 5.0, "centre_eV": -5.4, "lower_mark_eV": -8.4, "upper_mark_eV": -2.2}}, "shares_within_0.3_eV_of_the_valence_band_top_percent": {"Au 5d": 52, "O 2p": 24, "Pt 5d": 5, "the rest": 20}, "shares_within_0.3_eV_of_the_conduction_band_bottom_percent": {"Pt 5d": 41, "O 2p": 27, "Au 5d": 9, "the rest": 23}, "shares_of_the_highest_filled_state_percent": {"Au 5d": 52, "O 2p": 26, "Pt 5d": 4, "the rest": 17}, "shares_of_the_lowest_empty_state_percent": {"Pt 5d": 43, "O 2p": 25, "Au 5d": 7, "the rest": 25}}, "structure": {"cell": {"a": 5.358, "b": 3.121, "c": 6.373, "beta": 106.46}, "sites": [["Mg", "1a", 0, 0, 0], ["Pt", "1e", 0.5, 0.5, 0], ["Au", "1f", 0, 0.5, 0.5], ["Au", "1g", 0.5, 0, 0.5], ["O", "2m", 0.3981, 0, 0.1625], ["O", "2n", 0.115, 0.5, 0.8354]], "relaxed_in": "r²SCAN", "starting_structure": "a calculated one, made by putting other elements into a structure from the Materials Project or the Crystallography Open Database and relaxing it with the learned potential PET-OMat"}, "ground_state": {"method": "r²SCAN", "program": "our DFT code", "energy_above_hull_meV_per_atom": 0, "magnetic_order": "none"}, "notes_on_the_results": {"notes": ["The remaining notes are on the crystal's structure and ground state.", "In r²SCAN, a gap as narrow as this crystal's is often half the real one, or less."]}, "run_times": {"this_property": ["Our DFT code, r²SCAN single point with density of states (8 atoms, 270 k-points, 1,782-point k-mesh for the density of states): 15 s on 16 vCPUs (AMD EPYC)."]}}